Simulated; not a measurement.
{"material": "amorphous SiO₂/largely crystalline HfO₂ with an oxide layer of 50% In and 50% Sc", "family": "dipole layers between amorphous silica and largely crystalline hafnia", "design": {"dopant": "In", "codopant": "Sc", "share": 50}, "added_cations_1e14_per_cm2": {"In": 3.63, "Sc": 3.63}, "method": "Learned potentials made this structure. NEP89 quenched the two films, and PET-MAD relaxed them, and then, with every mass set to 25 u, melted the middle of the stack at 5000 K, held it at 3200 K for 4.5 ps, cooled it to 1400 K in 9 ps and then to 100 K, and relaxed it. r²SCAN at 500 eV (PAW, Γ point, dipole correction) then relaxed it for up to 12 steps, towards 0.12 eV/Å. Atoms tagged 0 stayed where the potentials put them, and those tagged 2 moved as one body. The undoped stacks' and crystalline oxides' values were calculated beforehand in the DFT code, with the same PAW files. A threshold shift is the vacuum step of a blank, which is the same stack with a layer of HfO₂, less this stack's.", "check_against_measurements": "This method missed its check: for six elements, differences between mean shifts were 0.32 V off, where 0.25 was allowed and predicting no change gives 0.44. That supports a large change's direction, and not its size. The other quantities are unchecked. No measured shift was compared for In. Measured with Sc alone, in other stacks: −0.05 V for a whole film of its oxide, with fixed charge taken out (Adachi et al., ECS Transactions 11(4), 157, 2007).", "limits": "There is no silicon channel, gate metal or fixed charge, and the layer was put at the interface by hand. The potentials have no explicit long-range electrostatics. PET-MAD's energies favour large dipoles more than r²SCAN's do, so it probably exaggerates differences between layers. The slab's free faces can set its gap. The melt's height is fixed by an assumed volume for each oxide, which the added thickness mostly repeats.", "note": "This is one small glass. Its step scatters from glass to glass by 0.6 to 1.2 V, depending on the layer, so only the mean of many is a prediction. A state's shares are as the DFT code divides it among the atoms, and another division would give other shares.", "zero_of_the_shifts": "The blank only adds HfO₂ to HfO₂, which should shift nothing, yet its vacuum step lies 0.26 ± 0.05 V from that of the stack with no layer, for an unknown cause. So the zero of these shifts is unsure by about that much, and those from the blank were mostly more negative than the measured ones. This layer's mean shift is negative from the blank and positive from the stack with no layer, so the calculation doesn't show which way it moves a threshold.", "threshold_shift_of_all_cells_V": {"mean": -0.08, "standard_error": 0.066, "cells": 127, "mean_from_the_stack_with_no_layer": 0.192}, "r2SCAN": {"vacuum_step_hafnia_less_silica_eV": -1.213, "slab_gap_eV": 3.138, "highest_filled_state_shares": {"O": 0.95, "Si": 0.0, "Hf": 0.02, "In": 0.03, "Sc": 0.0}, "lowest_empty_state_shares": {"O": 0.51, "Si": 0.01, "Hf": 0.06, "In": 0.4, "Sc": 0.02}, "threshold_shift_V": -0.331, "largest_force_left_eV_per_angstrom": 0.088, "dopants": {"In": {"effective_coordination_number": 4.12, "oxygen_bond_angstrom": 2.097, "share_of_its_oxygens_on_Si": 0.15, "share_of_its_oxygens_on_Hf": 0.77}, "Sc": {"effective_coordination_number": 5.43, "oxygen_bond_angstrom": 2.097, "share_of_its_oxygens_on_Si": 0.11, "share_of_its_oxygens_on_Hf": 0.89}}, "Si_O_Si_bridges": 46, "oxygens_on_one_Si": 4, "O_O_bonds": 0}, "structure_from_the_learned_potentials": {"cell_angstrom": [10.5, 10.5, 29.0], "elements": "O Si Si Si O O O Si O O O O O O O Si O O Si Si O O Si O O Si O O Si O Si O Si O Si O O O Si O O O O O Si Si O O O Si O O O O Si O O Si O O O O O Si O Si O Si Si Si O O O O O Hf O Hf O O Hf Hf Hf Hf Hf O O O Hf O O O O Hf O Hf O O O O O O O O O O O O O Hf O Hf Hf O Hf Hf O O O O Hf Hf O O O Hf O O Hf O Hf Hf Hf O O O Hf O O O O Hf O O O O O In O O In O O Sc In Sc O O O Sc Sc In O O", "tags": "11101010011010101100010010001110100001111110111101101010100001010011101011112111111121212122222122121222122212212221111121112221112222112212212111111111111111111111", "positions_angstrom": [[7.51, 2.901, 15.097], [6.71, 9.35, 10.525], [1.759, 8.009, 11.654], [6.634, 8.382, 7.486], [8.281, 1.966, 12.397], [3.826, 2.789, 8.801], [7.097, 0.418, 10.674], [9.465, 2.589, 8.253], [0.504, 2.255, 7.79], [7.928, 8.243, 15.59], [1.411, 7.19, 10.305], [0.215, 10.23, 7.747], [5.28, 8.887, 11.121], [9.564, 5.928, 6.066], [1.815, 9.535, 11.224], [0.152, 10.073, 6.112], [10.481, 3.036, 11.674], [4.318, 1.924, 11.335], [8.408, 1.641, 5.817], [4.251, 2.934, 7.261], [5.741, 6.997, 7.488], [0.548, 7.797, 12.725], [5.97, 5.375, 7.408], [7.142, 5.053, 6.345], [6.886, 5.799, 11.29], [5.689, 0.572, 6.079], [8.088, 7.968, 6.942], [10.138, 7.206, 8.377], [1.24, 0.491, 11.457], [0.766, 5.297, 12.404], [6.261, 4.582, 10.42], [8.391, 1.663, 7.452], [3.802, 3.17, 10.398], [6.766, 9.087, 8.928], [2.854, 0.858, 6.124], [1.548, 0.157, 5.452], [4.211, 0.313, 5.409], [1.277, 1.084, 9.952], [0.105, 6.452, 9.704], [9.844, 3.401, 17.418], [4.687, 4.493, 10.718], [7.73, 8.393, 11.384], [2.378, 3.646, 10.953], [4.683, 4.481, 6.962], [10.415, 6.398, 13.221], [4.518, 8.669, 12.558], [5.271, 7.953, 13.773], [9.029, 2.137, 9.764], [3.076, 2.492, 6.199], [7.819, 1.863, 10.837], [0.479, 4.87, 9.759], [6.43, 4.784, 8.844], [9.327, 6.53, 10.667], [9.149, 4.119, 7.857], [8.075, 6.84, 11.598], [2.651, 0.53, 7.735], [3.212, 7.698, 12.276], [9.586, 7.378, 6.843], [9.504, 0.503, 5.418], [8.792, 3.213, 5.418], [6.974, 1.133, 5.228], [2.148, 1.311, 12.519], [6.045, 9.573, 6.573], [3.751, 1.237, 12.71], [5.433, 1.809, 7.115], [8.686, 4.574, 6.363], [10.303, 0.506, 12.17], [9.862, 1.989, 12.737], [0.916, 4.213, 11.191], [1.196, 0.878, 8.368], [6.829, 3.117, 10.705], [10.424, 8.464, 5.946], [10.251, 8.77, 18.102], [2.057, 4.662, 15.391], [1.332, 2.665, 20.131], [5.911, 1.935, 15.433], [10.129, 1.309, 21.957], [6.54, 8.512, 19.454], [3.136, 8.914, 18.182], [8.128, 2.568, 20.151], [6.895, 4.821, 19.873], [10.142, 6.752, 19.067], [9.866, 9.901, 19.678], [6.53, 1.583, 19.243], [6.629, 5.088, 23.345], [9.362, 0.127, 16.126], [4.88, 9.04, 23.71], [5.073, 2.691, 20.192], [4.88, 7.672, 22.239], [1.413, 7.43, 20.056], [3.124, 3.837, 21.759], [6.629, 6.555, 21.951], [10.132, 3.837, 21.762], [10.128, 5.086, 23.348], [3.127, 1.308, 21.954], [9.957, 3.409, 19.522], [4.876, 3.79, 23.71], [1.381, 9.036, 23.711], [4.158, 6.716, 16.636], [10.128, 6.556, 21.955], [5.461, 10.401, 19.711], [1.381, 3.79, 23.722], [1.378, 0.979, 23.772], [8.379, 0.983, 23.771], [6.277, 10.459, 15.242], [8.375, 6.234, 23.769], [6.636, 3.835, 21.762], [4.88, 0.981, 23.764], [6.195, 8.691, 17.501], [4.879, 2.422, 22.238], [6.636, 9.085, 21.756], [1.494, 1.389, 18.361], [1.378, 7.671, 22.237], [1.378, 6.233, 23.769], [8.379, 7.673, 22.237], [3.012, 7.011, 18.745], [6.437, 6.462, 18.95], [1.505, 6.666, 17.444], [1.391, 10.318, 19.768], [4.626, 7.948, 20.122], [10.129, 10.333, 23.342], [3.472, 9.939, 19.79], [6.59, 5.906, 15.841], [2.123, 3.27, 17.703], [3.13, 6.557, 21.955], [6.631, 10.336, 23.341], [10.131, 9.086, 21.755], [9.377, 6.165, 17.279], [7.527, 10.0, 16.713], [8.805, 5.182, 19.808], [1.378, 2.424, 22.246], [8.381, 2.426, 22.244], [3.128, 10.333, 23.341], [8.384, 3.791, 23.721], [6.542, 3.735, 18.324], [6.682, 1.341, 17.278], [3.128, 5.085, 23.346], [6.632, 1.307, 21.952], [8.585, 7.943, 20.073], [4.88, 6.233, 23.772], [8.382, 9.04, 23.712], [8.484, 6.431, 15.585], [3.128, 9.085, 21.754], [4.684, 3.272, 16.352], [0.674, 4.994, 19.114], [3.96, 5.175, 18.902], [4.143, 2.025, 14.094], [2.756, 2.735, 15.659], [10.354, 2.37, 14.199], [10.46, 6.201, 14.818], [9.254, 2.186, 15.89], [8.729, 6.478, 13.097], [4.161, 10.208, 12.937], [3.257, 3.424, 19.561], [0.678, 9.55, 16.257], [5.675, 7.771, 15.685], [1.946, 8.617, 15.053], [3.382, 1.296, 18.93], [7.871, 10.228, 18.971], [5.322, 5.006, 17.233], [0.8, 4.771, 17.046], [2.38, 6.717, 15.455], [1.597, 1.003, 16.376], [10.013, 1.276, 18.896]]}, "structure_after_r2SCAN": {"cell_angstrom": [10.5, 10.5, 29.0], "elements": "O Si Si Si O O O Si O O O O O O O Si O O Si Si O O Si O O Si O O Si O Si O Si O Si O O O Si O O O O O Si Si O O O Si O O O O Si O O Si O O O O O Si O Si O Si Si Si O O O O O Hf O Hf O O Hf Hf Hf Hf Hf O O O Hf O O O O Hf O Hf O O O O O O O O O O O O O Hf O Hf Hf O Hf Hf O O O O Hf Hf O O O Hf O O Hf O Hf Hf Hf O O O Hf O O O O Hf O O O O O In O O In O O Sc In Sc O O O Sc Sc In O O", "tags": "11101010011010101100010010001110100001111110111101101010100001010011101011112111111121212122222122121222122212212221111121112221112222112212212111111111111111111111", "positions_angstrom": [[7.734, 3.37, 14.887], [6.758, 9.356, 10.52], [1.803, 8.037, 11.685], [6.634, 8.382, 7.486], [8.342, 1.992, 12.389], [3.826, 2.789, 8.801], [7.132, 0.42, 10.697], [9.465, 2.589, 8.253], [0.504, 2.255, 7.79], [8.162, 8.633, 15.444], [1.449, 7.256, 10.312], [0.215, 10.23, 7.747], [5.331, 8.894, 11.118], [9.564, 5.928, 6.066], [1.854, 9.568, 11.298], [0.152, 10.073, 6.112], [10.49, 3.055, 11.496], [4.409, 1.932, 11.261], [8.408, 1.641, 5.817], [4.251, 2.934, 7.261], [5.741, 6.997, 7.488], [0.645, 7.731, 12.779], [5.97, 5.375, 7.408], [7.142, 5.053, 6.345], [6.958, 5.809, 11.288], [5.689, 0.572, 6.079], [8.088, 7.968, 6.942], [10.138, 7.206, 8.377], [1.314, 0.541, 11.487], [0.834, 5.256, 12.347], [6.309, 4.598, 10.427], [8.391, 1.663, 7.452], [3.862, 3.189, 10.38], [6.766, 9.087, 8.928], [2.854, 0.858, 6.124], [1.548, 0.157, 5.452], [4.211, 0.313, 5.409], [1.302, 1.061, 9.951], [0.174, 6.481, 9.69], [10.044, 4.006, 17.196], [4.736, 4.512, 10.729], [7.802, 8.393, 11.344], [2.44, 3.637, 10.94], [4.683, 4.481, 6.962], [10.506, 6.316, 13.217], [4.555, 8.764, 12.544], [5.267, 8.073, 13.793], [9.034, 2.1, 9.742], [3.076, 2.492, 6.199], [7.853, 1.867, 10.843], [0.606, 4.919, 9.683], [6.43, 4.784, 8.844], [9.397, 6.487, 10.66], [9.149, 4.119, 7.857], [8.158, 6.846, 11.588], [2.651, 0.53, 7.735], [3.271, 7.745, 12.298], [9.586, 7.378, 6.843], [9.504, 0.503, 5.418], [8.792, 3.213, 5.418], [6.974, 1.133, 5.228], [2.251, 1.386, 12.498], [6.045, 9.573, 6.573], [3.856, 1.333, 12.676], [5.433, 1.809, 7.115], [8.686, 4.574, 6.363], [10.395, 0.589, 12.228], [9.934, 2.101, 12.684], [0.98, 4.215, 11.108], [1.196, 0.878, 8.368], [6.88, 3.136, 10.709], [10.424, 8.464, 5.946], [10.508, 9.309, 17.961], [2.498, 5.207, 15.19], [1.572, 3.219, 19.923], [6.183, 2.333, 15.216], [10.375, 1.875, 21.757], [6.79, 9.069, 19.301], [3.312, 9.493, 17.962], [8.375, 3.113, 19.944], [7.124, 5.348, 19.67], [10.373, 7.288, 18.945], [10.122, 10.474, 19.503], [6.792, 2.125, 19.024], [6.875, 5.654, 23.145], [9.672, 0.581, 15.966], [5.126, 9.606, 23.51], [5.333, 3.258, 19.991], [5.126, 8.238, 22.039], [1.678, 7.964, 19.852], [3.371, 4.404, 21.559], [6.875, 7.122, 21.751], [10.378, 4.403, 21.562], [10.374, 5.652, 23.148], [3.373, 1.874, 21.754], [10.212, 3.976, 19.288], [5.122, 4.357, 23.51], [1.628, 9.603, 23.511], [4.454, 7.266, 16.575], [10.374, 7.122, 21.755], [5.697, 10.967, 19.51], [1.627, 4.356, 23.522], [1.624, 1.545, 23.572], [8.625, 1.549, 23.571], [6.595, 10.865, 15.05], [8.621, 6.801, 23.569], [6.882, 4.401, 21.562], [5.126, 1.547, 23.564], [6.463, 9.242, 17.362], [5.125, 2.988, 22.038], [6.882, 9.651, 21.556], [1.742, 1.914, 18.146], [1.624, 8.237, 22.036], [1.624, 6.799, 23.569], [8.626, 8.24, 22.037], [3.27, 7.555, 18.505], [6.688, 7.022, 18.841], [1.822, 7.211, 17.148], [1.632, 10.894, 19.606], [4.84, 8.518, 19.901], [10.375, 10.9, 23.142], [3.711, 10.487, 19.586], [6.788, 6.332, 15.766], [2.317, 3.784, 17.45], [3.377, 7.123, 21.755], [6.877, 10.903, 23.141], [10.377, 9.652, 21.555], [9.627, 6.759, 17.168], [7.85, 10.461, 16.534], [9.04, 5.716, 19.637], [1.624, 2.99, 22.046], [8.627, 2.992, 22.044], [3.374, 10.899, 23.141], [8.63, 4.357, 23.52], [6.778, 4.259, 18.108], [7.0, 1.829, 17.054], [3.374, 5.652, 23.146], [6.878, 1.874, 21.751], [8.828, 8.505, 19.903], [5.127, 6.799, 23.572], [8.628, 9.606, 23.512], [8.665, 6.787, 15.512], [3.374, 9.651, 21.554], [4.942, 3.664, 16.136], [0.917, 5.55, 18.862], [4.183, 5.682, 18.697], [4.32, 2.234, 13.959], [3.012, 3.195, 15.466], [10.495, 2.669, 14.05], [10.511, 6.039, 14.798], [9.454, 2.665, 15.793], [8.825, 6.536, 13.086], [4.259, 10.307, 12.92], [3.483, 3.946, 19.372], [1.014, 9.972, 16.142], [5.986, 8.242, 15.626], [2.081, 9.029, 14.762], [3.628, 1.857, 18.738], [8.127, 10.784, 18.809], [5.478, 5.41, 17.031], [1.04, 5.369, 16.747], [2.865, 7.243, 15.174], [1.91, 1.431, 16.199], [10.256, 1.833, 18.641]]}, "run_times": ["melt and quench of 2 cells with the learned potential PET-MAD, 64 runs (164 atoms): 2,557 to 7,213 s each on 4 vCPUs (AMD EPYC, Intel Xeon).", "r²SCAN relaxation, 128 runs (164 atoms): 101 to 719 s each on 16 vCPUs (AMD EPYC, Intel Xeon).", "HSE06 single point, 4 runs (164 atoms): 594 to 761 s each on 16 vCPUs (AMD EPYC, Intel Xeon)."]}